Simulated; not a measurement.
{"formula": "BaLaCuTeSe2", "space_group": "Cmcm", "property": "Seebeck coefficient against doping and temperature", "of": {"carriers": "electrons"}, "method": {"name": "Boltzmann equation at a constant relaxation time, on HSE06's bands with spin–orbit coupling, as our own script fitted them to its levels and r²SCAN's", "program": "The DFT code and BoltzTraP2 26.3.1", "known_error": "In our only tests with gaps over 1 eV in r²SCAN, on three oxides and TiCoSb, whose gaps reach 2.2 eV, it fell short of all 14 measured coefficients, typically by a third. Our checks add no k-points between the lines that a note describes, so a value can occasionally be off by several times what they show, above all where many bands cross near an edge, as in a supercell."}, "notes": ["Each mass is that of one parabolic band with as many electrons and the same conductivity or Seebeck coefficient.", "The values without an axis are for grains of all orientations side by side.", "While one sign of carrier conducts, the coefficient depends on how the relaxation time changes with energy, and not on its length. The second set of values has scattering in proportion to the density of states, which in doped crystals missed measurements by more, nearly always falling short, and sometimes had the wrong sign.", "The highest power factor is sought among the dopings of 10¹⁷ to 10²¹ per cm³ that give the coefficient the carriers' own sign, and leave the Fermi level within 0.5 eV of the gap.", "Doping only moves the Fermi level in the static crystal's bands, which is crude at 10²¹ per cm³. Phonon drag and polarons are left out, and whether the crystal can be so doped or so heated isn't calculated.", "The remaining notes are on the crystal's structure and ground state.", "r²SCAN+rVV10 puts Cu's and Ag's filled d levels too high, so such a compound's gap is typically 0.6 to 1.1 eV too narrow, and can close."], "caution": "Some of these results are doubtful; see the notes after them.", "values": {"net_doping_per_cm3": [1e+18, 1e+19, 1e+20, 1e+21], "seebeck_coefficient_microvolt_per_K": {"300 K": [-430, -237, -81, null], "600 K": [-519, -323, -143, null], "900 K": [-572, -375, -188, -58]}, "seebeck_coefficient_with_scattering_by_density_of_states_microvolt_per_K": {"300 K": [-388, -197, -54, null], "600 K": [-473, -277, -102, null], "900 K": [-522, -325, -140, -26]}, "seebeck_coefficient_by_axis_microvolt_per_K": {"a": {"300 K": [-430, -236, -81, null], "600 K": [-519, -323, -143, null], "900 K": [-574, -377, -190, -69]}, "b": {"300 K": [-435, -242, -84, null], "600 K": [-524, -327, -145, null], "900 K": [-572, -375, -184, -27]}, "c": {"300 K": [-428, -235, -79, null], "600 K": [-516, -320, -140, null], "900 K": [-568, -371, -184, -49]}}, "conductivity_over_relaxation_time_1e18_per_ohm_m_s": {"300 K": [0.051, 0.51, 4.9, null], "600 K": [0.05, 0.49, 4.8, null], "900 K": [0.048, 0.48, 4.6, 37]}, "conductivity_over_relaxation_time_by_axis_1e18_per_ohm_m_s": {"a": {"300 K": [0.086, 0.86, 8.3, null], "600 K": [0.083, 0.83, 8.1, null], "900 K": [0.081, 0.8, 7.9, 69]}, "b": {"300 K": [0.029, 0.3, 3.0, null], "600 K": [0.03, 0.3, 3.0, null], "900 K": [0.029, 0.29, 2.8, 18]}, "c": {"300 K": [0.037, 0.37, 3.5, null], "600 K": [0.035, 0.35, 3.4, null], "900 K": [0.034, 0.33, 3.2, 24]}}, "undoped_seebeck_coefficient_microvolt_per_K": {"900 K": -225}, "undoped_seebeck_coefficient_with_scattering_by_density_of_states_microvolt_per_K": {"900 K": -478}, "undoped_seebeck_coefficient_by_axis_microvolt_per_K": {"a": {"900 K": -188}, "b": {"900 K": -633}, "c": {"900 K": -67}}, "undoped_conductivity_over_relaxation_time_1e18_per_ohm_m_s": {"900 K": 0.0003}, "undoped_conductivity_over_relaxation_time_by_axis_1e18_per_ohm_m_s": {"a": {"900 K": 0.00051}, "b": {"900 K": 0.00014}, "c": {"900 K": 0.00023}}, "undoped_carriers_of_each_sign_per_cm3": {"900 K": 3800000000000000.0}, "fermi_level_above_the_conduction_band_bottom_eV": {"300 K": [-0.06, 0.0, 0.12, null], "600 K": [-0.18, -0.06, 0.1, null], "900 K": [-0.32, -0.14, 0.07, 0.5]}, "conductivity_mass_in_electron_masses": {"300 K": [0.55, 0.56, 0.57, null], "600 K": [0.57, 0.57, 0.59, null], "900 K": [0.59, 0.59, 0.61, 0.76]}, "seebeck_mass_in_electron_masses": {"300 K": [0.61, 0.61, 0.61, null], "600 K": [0.61, 0.61, 0.61, null], "900 K": [0.61, 0.62, 0.62, 0.65]}, "highest_power_factor_over_relaxation_time_1e10_W_per_m_K2_s": {"300 K": 3.6, "600 K": 9.8, "900 K": 17}, "doping_at_that_power_factor_per_cm3": {"300 K": 4e+19, "600 K": 1e+20, "900 K": 2e+20}, "seebeck_coefficient_at_that_power_factor_microvolt_per_K": {"300 K": -137, "600 K": -135, "900 K": -139}, "gap_of_these_bands_eV": 1.56}, "structure": {"cell": {"a": 4.337, "b": 14.332, "c": 11.715}, "sites": [["Ba", "4c", 0, 0.2323, 0.25], ["La", "4a", 0, 0, 0], ["Cu", "4c", 0, 0.5278, 0.25], ["Te", "4c", 0, 0.9188, 0.25], ["Se", "8f", 0, 0.3701, 0.5797]], "relaxed_in": "r²SCAN+rVV10", "starting_structure": "a calculated one from the Open Quantum Materials Database"}, "ground_state": {"method": "r²SCAN+rVV10", "program": "dft", "energy_above_hull_meV_per_atom": 27, "magnetic_order": "none"}, "notes_on_the_results": {"notes": ["The bands are r²SCAN's, corrected by a fit to HSE06's own levels at 36 k-points. Near the edges the fit misses a point that is left out of it by about 3 meV, on average.", "The bands have a gap of 1.56 eV, against a gap of 1.19 eV in r²SCAN with spin–orbit coupling. HSE06 places f bands only roughly, so these results would be unreliable if the narrow f bands of La lay near a band edge, which this calculation doesn't tell.", "Within 0.3 eV of their bottom, the conduction bands have minima at the zone-boundary point k = (0, 1, 0) (one valley). Here k is in the reciprocal axes of the conventional cell. Valleys with a barrier of under 15 meV between them count as one. Where two bands cross, the interpolation can make the crossing look like a valley.", "The sums count the calculated bands' states within 1.2 eV of the band edges, with BoltzTraP2's limit on the Fermi function's argument (fd._FD_XMAX) set to 60. For the second set, our script finds the mean squared velocity at each energy in bins of 0.005 meV, on up to eight randomly shifted k-meshes.", "BoltzTraP2 interpolated the bands from 502 k-points that symmetry leaves distinct, and misses further points near the edges by about 1 meV. The crystal's lattice planes lie up to 11.7 Å apart, so each k-point near a band edge was put on a line of 16 across the zone, at right angles to those planes. As a check, the sums were repeated with lines of half as many, and with a Fourier series that is smoother from one line to the next, each time with other random shifts. That changes the given tables of Seebeck coefficients and conductivities by 3% or less, with a coefficient's size taken as at least 86 μV/K and at most 500.", "The undoped values hang on the gap, and the coefficient above all on the assumption that electrons and holes have the same relaxation time. At 900 K they hold only for a perfect crystal, since a real one's defects can outnumber so few carriers. At 300 and 600 K so few carriers cross the gap that they aren't given.", "A null Seebeck coefficient at one doping is where the Fermi level would lie over 0.5 eV beyond the gap, which wasn't calculated."]}, "run_times": {"this_property": ["r²SCAN single point, 2 runs (12 atoms): 10 s (24 k-points) and 23 s (108 k-points) on 4 vCPUs (AMD EPYC).", "r²SCAN single point with band energies (12 atoms, 24 k-points, bands at 57 k-points): 13 s on 16 vCPUs (AMD EPYC).", "r²SCAN single point with band energies (12 atoms, 24 k-points, bands at 8 k-points): 13 s on 4 vCPUs (AMD EPYC).", "r²SCAN+SOC single point with band energies, 4 runs (12 atoms, 24 k-points): from 12 s (bands at 6 k-points) to 1.9 min (bands at 72 k-points) on 16 vCPUs, summing to 3.0 min.", "Gaussian-process model of a hybrid's correction to the bands, 3 runs: 2 s each on 4 vCPUs (AMD EPYC), summing to 6 s.", "HSE06+SOC single point with band energies, 3 runs (12 atoms, 12 k-points, light settings): from 66 s (bands at 12 k-points) to 2.0 min (bands at 9 k-points) on 32 vCPUs, summing to 5.1 min.", "r²SCAN+SOC single point with band energies, 5 runs (12 atoms, 24 k-points): from 52 s (bands at 75 k-points) to 5.8 min (bands at 74 k-points) on 16 vCPUs (Intel Xeon), summing to 10 min.", "BoltzTraP2, band interpolation and Boltzmann transport, 3 runs (12 atoms, 8 bands): from 13 s (266 irreducible k-points) to 15 s (502 irreducible k-points) on 4 vCPUs (AMD EPYC), summing to 43 s.", "BoltzTraP2, band interpolation and search for valleys (12 atoms, 8 bands, 135 irreducible k-points): 4 s on 4 vCPUs (AMD EPYC).", "Together these used 6.4 vCPU-hours."]}}